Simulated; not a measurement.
{"formula": "Ra2PoSe2", "space_group": "I4/mmm", "property": "electric field gradients and quadrupole couplings", "method": {"name": "r²SCAN+rVV10", "program": "dft", "known_error": "In our tests on 74 crystals, 83 quadrupole couplings of various elements lay typically 10% from the measured ones, and within 25% four times in five, though small ones can be far off."}, "notes": ["The gradients are for atoms at rest. Vzz is the tensor's principal value of largest size.", "Spin–orbit coupling is left out, which can move the gradients at and beside Po. In our tests it moved some heavy elements' by next to nothing, and Bi's in Bi₂Se₃ by over half.", "We haven't compared a gradient at Ra and Po with measurement, so the known error doesn't cover it.", "The remaining notes are on the crystal's structure and ground state.", "Nearly all the compounds of Po and Ra from which the hull is built are copies of like elements' compounds, so a missing competing phase is likelier than usual.", "Without spin–orbit coupling, the gap in r²SCAN+rVV10 of a compound of Pb, Bi or Po can be far wider than the real one, as it is in PbTe and Bi₂Te₃.", "With spin–orbit coupling a gap in r²SCAN+rVV10 is usually too narrow, so it needn't be nearer the real one than the gap without."], "structure": {"cell": {"a": 4.686, "c": 17.106}, "sites": [["Ra", "4e", 0, 0, 0.3648], ["Po", "2a", 0, 0, 0], ["Se", "4e", 0, 0, 0.1707]], "relaxed_in": "r²SCAN+rVV10", "starting_structure": "a guess, made by putting other elements into another crystal's structure, with its cell estimated from like compounds, by learned potentials and a fit to DFT's volumes"}, "values": {"sites": {"Ra": {"Vzz_1e21_V_per_m2": 16.1, "asymmetry": 0.0}, "Po": {"Vzz_1e21_V_per_m2": 225, "asymmetry": 0.0, "Vzz_axis": "along c (towards a neighbouring Se)"}, "Se": {"Vzz_1e21_V_per_m2": 22.4, "asymmetry": 0.0}}}, "ground_state": {"method": "r²SCAN+rVV10", "program": "dft", "energy_above_hull_meV_per_atom": 31, "magnetic_order": "none"}, "notes_on_the_results": {"notes": ["By Löwdin's projections, Po's p orbital along the axis of Vzz holds 0.83 electrons, and the two across it 1.64 each on average. These counts move charge from anions to cations, so they compare only between sites with like neighbours, and to about 0.03 electron. In our tests such counts followed large changes of a gradient, but not always those of about 10%."]}, "run_times": {"this_property": ["r²SCAN+rVV10 single point with electric field gradients (5 atoms, 243 k-points): 7 s on 4 vCPUs (AMD EPYC).", "r²SCAN+rVV10 single point (5 atoms, 243 k-points): 10 s on 4 vCPUs (AMD EPYC).", "Together these used 68 vCPU-seconds."]}}